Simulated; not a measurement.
{"formula": "Rh3Ga5", "space_group": "P-1", "property": "surface energy and work function", "of": {"face": "(0 0 1)", "terminations": ["half a plane of Ga, with RhGa at 0.58 Å beneath it as cut", "half a plane of Ga, with Rh at 0.72 Å beneath it as cut"]}, "method": {"name": "r²SCAN on a slab", "program": "dft", "known_error": "In our r²SCAN tests, work functions were 0.2 eV too low on average and up to 0.7 (37 faces of 16 crystals), and five elements' mean surface energies within 21% of measurement; compounds' are untested."}, "notes": ["The surface stress is rough: in our test on one face of a metal, it went from 0.8 to 1.9 N/m with the mesh and the thickness.", "The cut leaves half of one plane on each side, and a face that ends in a whole plane can have very different values.", "The slab's two sides differ, so its energy and stress are their means, and any pair of numbers is in the order of the terminations.", "The slab is bare and stoichiometric. A learned potential (PET-OMat) chose its cut and starting positions, from which r²SCAN relaxed it, with its middle held. A reconstruction may have been missed, and no other thickness was tried."], "caution": "The crystal's structure or ground state is in some doubt; see the notes after the results.", "values": {"mean_surface_energy_J_per_m2": 1.47, "work_function_eV": [4.58, 4.3], "mean_tensile_surface_stress_averaged_over_directions_N_per_m": 1.6, "outer_atoms_move_out_from_slab_middle_A": [{"Ga": 0.08}, {"Ga": -0.15}]}, "structure": {"cell": {"a": 4.967, "b": 6.655, "c": 7.898, "alpha": 100.95, "beta": 104.69, "gamma": 101.42}, "sites": [["Rh", "2i", 0.0452, 0.3042, 0.4224], ["Rh", "2i", 0.1355, 0.3271, 0.0499], ["Rh", "2i", 0.3486, 0.0136, 0.2244], ["Ga", "2i", 0.0503, 0.6402, 0.2727], ["Ga", "2i", 0.1809, 0.9737, 0.8726], ["Ga", "2i", 0.273, 0.0392, 0.5355], ["Ga", "2i", 0.4149, 0.6781, 0.0478], ["Ga", "2i", 0.4595, 0.5948, 0.6524]], "relaxed_in": "r²SCAN", "starting_structure": "a calculated one from the Materials Project", "slab": {"atoms": 64, "thickness_A": 14.8, "surface_cell": {"a": 6.66, "b": 9.93, "gamma": 78.6}}}, "ground_state": {"method": "r²SCAN", "program": "dft", "energy_above_hull_meV_per_atom": 0, "magnetic_order": "none"}, "notes_on_the_results": {"notes": ["The cut breaks 24.7 Rh–Ga (2.51 to 2.64 Å), 23.1 Ga–Ga (2.60 to 3.29 Å) and 9.3 Rh–Rh (2.93 to 3.11 Å) bonds per nm², for the two new faces together.", "Another cut of this face gives 1.45 J/m², as the mean of its two sides.", "Another cut of this face gives 1.56 J/m².", "The remaining notes are on the crystal's structure and ground state.", "Learned potentials relaxed some other structures of this formula and put them higher, and DFT didn't calculate them, so one may still be lower."]}, "run_times": {"this_property": ["The learned potential PET-OMat, first guess at the structure, which DFT may not use (16 atoms): 11 s on 4 vCPUs (AMD EPYC).", "The learned potential PET-OMat, screening and relaxations of candidate slabs, 4 runs (at most 112 atoms): from 59 s (1 face) to 4.4 min (14 faces) on 16 vCPUs (AMD EPYC), summing to 7.7 min.", "r²SCAN relaxation in a fixed cell, 5 runs (cell with vacuum): from 43 s (32 atoms, 40 k-points, 6 steps) to 3.5 min (64 atoms, 24 k-points, 5 steps) on 16 vCPUs (AMD EPYC), summing to 7.4 min.", "r²SCAN single point, 9 runs: from 45 s (16 atoms, 924 k-points) to 4.2 min (64 atoms, 54 k-points, cell with vacuum) on 16 vCPUs (AMD EPYC), summing to 14 min.", "Together these used 7.7 vCPU-hours.", "These runs were for 5 cuts of its faces together."]}}